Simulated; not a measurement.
{"material": "amorphous Ta₅₂Lu₂₉Al₁₉ oxide", "family": "amorphous high-κ oxides", "design": {"base": "Ta", "second": "Al", "second_percent": 19, "third": "Lu", "third_percent": 29, "fourth": null, "fourth_percent": 0, "nitrogen": 0}, "nominal_atomic_percent": {"Al": 6.29, "Lu": 9.6, "O": 66.89, "Ta": 17.22}, "method": "One cell of this glass, which learned potentials quenched from the melt and DFT then relaxed. One cell's values scatter about the glass's. Springs kept the hot anions from pairing. So fast a quench leaves more disorder than a real glass has, and the composition may really crystallise or unmix. VASP then calculated the cells in r²SCAN+rVV10 at one k-point, without spin. A cell counts as relaxed if no force is over 0.15 eV/Å. A learned potential proposes how the ions follow a strain or a field, and directions in which it slides are pinned. That can leave one cell's modulus a fifth too high. The moduli are Voigt's averages, an upper bound. Neighbours are counted within 1.32 times the cation's usual distance to its three nearest anions, and their means are over the cations. The mean bond length averages each kind of bond's median. The formation energy is from the elements' crystals and molecules, whose runs had their own cutoff and k-meshes, with no correction. The electrons' responses are plain r²SCAN's. The spectrum is of independent electrons on a finer mesh, with the empty bands raised by HSE06's shift. Tauc's line is fitted where α is 30,000 to 200,000 per cm, and no gap is given where it ends well below the cells' lowest transitions. The index is at 633 nm, from ε∞ in a finite field, with that spectrum's dispersion.", "check_against_measurements": {"summary": "Against measurements on dense films and bulk glasses of oxides and oxynitrides, this method's mean error, and its root-mean-square error in a change, were: density 1% low and 5% (45 cases); Young's modulus 18% low and 21% (29 cases); index 1% high and 3% (34 cases); dielectric constant κ 3% low and 37% (76 cases); Tauc gap 13% low and 23% (31 cases, and 1 with no value). Over amorphous materials of all sorts, they were 1% high and 2% for 50 bond lengths, and 1% high and 13% for 53 coordination numbers. No formation energy or thermal conductivity was compared.", "properties": {"density": {"bar": "met", "least_change_taken_as_resolved": "12%"}, "Young's modulus": {"bar": "missed, with an error in a change of 21% (23% among films), against a bar of 11% and 64% for predicting no change", "least_change_taken_as_resolved": "26%"}, "refractive index": {"bar": "missed, with an error in a change of 4.1% among films, against a bar of 3.5% and 19% for predicting no change", "least_change_taken_as_resolved": "7%"}, "dielectric constant κ": {"bar": "missed, with an error in a change of 37% (45% among films), against a bar of 15% and 90% for predicting no change", "least_change_taken_as_resolved": "57%"}, "Tauc gap": {"bar": "missed, with an error in a change of 23%, against a bar of 9% and 39% for predicting no change", "least_change_taken_as_resolved": "26%"}, "mean bond length": {"bar": "missed, with an error in a change of 2.7% among films, against a bar of 2% and 22% for predicting no change", "least_change_taken_as_resolved": "4%"}, "mean coordination number": {"bar": "missed, with an error in a change of 13% (15% among films), against a bar of 10% and 69% for predicting no change", "least_change_taken_as_resolved": "17%"}}}, "atoms_in_the_cell": {"Al": 6, "Lu": 10, "O": 69, "Ta": 18}, "density_g_per_cm3": 6.912, "youngs_modulus_gpa": 85.38, "mean_coordination": 5.559, "mean_bond_length_angstrom": 2.023, "formation_energy_ev_per_atom": -3.235, "bulk_modulus_gpa": 72.33, "shear_modulus_gpa": 32.756, "failures": [], "structure_from_the_learned_potential": {"cubic_cell_side_angstrom": 11.482, "positions_angstrom": {"Al": [[7.291, 1.436, 10.35], [1.924, 1.794, 3.122], [9.218, 8.834, 1.532], [1.511, 7.67, 10.385], [2.488, 3.889, 0.808], [5.496, 8.468, 5.683]], "Lu": [[3.958, 9.368, 9.845], [2.48, 5.032, 8.862], [10.746, 2.995, 1.369], [1.508, 11.47, 9.168], [9.088, 5.337, 3.355], [7.77, 2.135, 2.355], [5.928, 3.684, 8.005], [8.201, 1.827, 5.835], [9.681, 11.296, 8.302], [2.536, 2.76, 6.6]], "O": [[9.518, 7.181, 2.206], [4.801, 6.971, 2.282], [7.731, 3.729, 6.724], [8.675, 2.273, 9.69], [0.948, 3.345, 8.01], [8.42, 10.025, 0.447], [6.837, 7.519, 5.028], [2.605, 6.738, 3.858], [9.196, 9.517, 9.208], [2.688, 2.701, 4.425], [6.75, 5.97, 7.697], [10.901, 5.016, 1.992], [7.271, 4.613, 9.717], [9.268, 6.947, 8.086], [4.245, 1.144, 5.724], [6.406, 1.595, 7.201], [1.125, 7.757, 6.243], [3.143, 9.244, 2.183], [0.95, 7.467, 1.899], [6.508, 2.214, 4.221], [4.618, 11.206, 8.417], [7.341, 8.836, 2.211], [3.065, 5.414, 1.4], [0.41, 0.968, 3.518], [9.966, 1.819, 7.187], [5.095, 8.902, 3.999], [3.651, 2.879, 8.451], [2.313, 3.688, 10.551], [3.168, 0.604, 2.8], [2.738, 9.639, 7.718], [4.164, 3.249, 0.628], [8.148, 11.199, 6.75], [11.421, 7.801, 9.231], [5.561, 10.027, 6.468], [6.997, 5.812, 2.735], [6.459, 3.553, 1.574], [5.777, 2.269, 9.927], [7.608, 7.399, 10.216], [9.692, 5.891, 10.947], [7.046, 0.88, 0.539], [9.314, 3.243, 3.268], [4.602, 5.139, 9.093], [10.846, 3.399, 10.567], [4.739, 3.743, 6.118], [10.283, 8.269, 0.105], [10.181, 9.845, 2.641], [9.724, 4.388, 8.393], [1.462, 2.845, 1.758], [5.177, 7.927, 9.094], [2.131, 0.707, 7.227], [9.78, 1.046, 1.529], [5.619, 5.87, 11.454], [0.058, 10.226, 7.768], [4.618, 4.265, 3.354], [3.001, 7.833, 11.444], [5.427, 9.943, 11.283], [2.397, 5.07, 6.567], [5.694, 11.0, 2.541], [8.727, 3.506, 0.684], [11.196, 0.977, 9.405], [3.048, 0.828, 10.466], [0.873, 6.191, 11.108], [8.8, 0.614, 4.07], [3.154, 10.272, 4.989], [1.678, 9.468, 9.961], [2.284, 7.168, 8.814], [7.365, 11.436, 9.36], [9.172, 5.71, 5.433], [4.186, 7.445, 6.226]], "Ta": [[4.757, 2.849, 4.544], [8.54, 5.446, 7.138], [6.051, 6.394, 9.604], [3.985, 10.458, 3.245], [2.605, 6.703, 5.672], [2.821, 7.315, 1.798], [10.258, 0.15, 3.054], [6.707, 10.508, 0.947], [3.897, 2.438, 10.3], [10.994, 6.568, 0.94], [3.598, 11.102, 6.647], [6.499, 11.332, 7.702], [1.053, 8.651, 7.934], [10.799, 2.75, 8.667], [8.946, 4.179, 10.47], [5.28, 4.898, 1.572], [9.402, 7.831, 9.778], [6.386, 7.563, 3.197]]}}, "structure_relaxed_by_dft": {"cubic_cell_side_angstrom": 11.465, "positions_angstrom": {"Al": [[7.237, 1.487, 10.365], [1.914, 1.724, 3.093], [9.192, 8.812, 1.477], [1.487, 7.815, 10.402], [2.508, 3.96, 0.882], [5.606, 8.381, 5.728]], "Lu": [[3.945, 9.335, 9.809], [2.372, 5.169, 8.978], [10.771, 2.955, 1.372], [1.637, 0.095, 9.006], [9.092, 5.285, 3.309], [7.774, 2.118, 2.343], [5.824, 3.65, 8.002], [8.159, 1.76, 5.838], [9.665, 11.33, 8.407], [2.453, 2.965, 6.586]], "O": [[9.496, 7.136, 2.128], [4.816, 6.984, 2.367], [7.66, 3.663, 6.773], [8.668, 2.278, 9.75], [0.898, 3.465, 8.03], [8.418, 10.028, 0.396], [6.917, 7.415, 5.047], [2.558, 6.77, 3.861], [9.069, 9.458, 9.065], [2.678, 2.493, 4.479], [6.68, 5.922, 7.7], [10.95, 5.01, 1.946], [7.22, 4.591, 9.735], [9.211, 6.888, 8.072], [4.515, 0.578, 5.043], [6.276, 1.5, 7.154], [1.093, 7.836, 6.246], [3.257, 9.244, 2.378], [0.955, 7.503, 1.844], [6.582, 2.265, 4.222], [4.613, 11.154, 8.411], [7.365, 8.816, 2.154], [3.102, 5.49, 1.439], [0.397, 0.932, 3.466], [9.929, 1.838, 7.232], [5.269, 8.961, 4.065], [3.553, 2.945, 8.47], [2.267, 3.751, 10.612], [3.136, 0.55, 2.683], [2.708, 9.724, 7.684], [4.163, 3.299, 0.652], [8.167, 11.191, 6.808], [11.375, 7.856, 9.195], [5.629, 9.908, 6.564], [6.972, 5.78, 2.748], [6.447, 3.547, 1.585], [5.738, 2.301, 9.895], [7.588, 7.366, 10.272], [9.715, 5.898, 10.883], [7.025, 0.909, 0.55], [9.389, 3.198, 3.251], [4.528, 5.153, 9.16], [10.814, 3.419, 10.584], [4.631, 3.44, 6.105], [10.284, 8.275, 0.064], [10.165, 9.784, 2.606], [9.645, 4.38, 8.413], [1.497, 2.878, 1.813], [5.222, 7.926, 9.066], [2.408, 0.814, 7.02], [9.754, 1.014, 1.506], [5.599, 5.889, 0.021], [0.051, 10.337, 7.727], [4.563, 4.103, 3.345], [2.974, 7.961, 0.009], [5.412, 9.943, 11.244], [2.387, 5.191, 6.605], [5.764, 11.017, 2.553], [8.73, 3.568, 0.745], [11.276, 1.032, 9.404], [3.025, 0.892, 10.474], [0.916, 6.24, 10.992], [8.771, 0.568, 4.061], [3.088, 9.967, 5.061], [1.632, 9.592, 9.921], [2.326, 7.351, 8.841], [7.375, 11.459, 9.422], [9.17, 5.589, 5.422], [4.231, 7.433, 6.214]], "Ta": [[4.742, 2.635, 4.47], [8.473, 5.388, 7.118], [6.025, 6.362, 9.628], [4.086, 10.573, 3.423], [2.596, 6.809, 5.677], [2.85, 7.423, 1.863], [10.23, 0.102, 3.033], [6.698, 10.5, 0.924], [3.85, 2.514, 10.316], [11.011, 6.564, 0.893], [3.71, 10.982, 6.537], [6.513, 11.256, 7.772], [1.01, 8.736, 7.919], [10.769, 2.779, 8.697], [8.905, 4.2, 10.488], [5.289, 4.922, 1.64], [9.349, 7.812, 9.74], [6.427, 7.579, 3.217]]}}, "run_times": ["melt and quench on the learned potential PET-MAD-S 1.6 (with VASP's single points, to correct its pressure), 6 runs (97 to 103 atoms): 3,366 to 5,742 s each on 4 vCPUs (Intel Xeon).", "r²SCAN+rVV10 relaxation in VASP, 6 runs (97 to 103 atoms): 1,863 to 8,209 s each on 16 vCPUs (AMD EPYC, Intel Xeon).", "r²SCAN response to a field in VASP, 3 runs (97 to 102 atoms): 3,034 to 3,993 s each on 16 vCPUs (AMD EPYC).", "r²SCAN+rVV10 force constants in VASP, 3 runs (97 to 102 atoms): 958 to 1,068 s each on 16 vCPUs (AMD EPYC).", "r²SCAN+rVV10 elastic constants in VASP, with no result: 2,028 s on 16 vCPUs (AMD EPYC).", "HSE06 levels in VASP, 3 runs (97 to 102 atoms): 479 to 577 s each on 16 vCPUs (AMD EPYC).", "r²SCAN optical spectrum in VASP, 3 runs (97 to 102 atoms): 787 to 1,409 s each on 16 vCPUs (AMD EPYC).", "r²SCAN+rVV10 elastic constants in VASP, 4 runs (97 to 103 atoms): 1,235 to 1,750 s each on 16 vCPUs (AMD EPYC, Intel Xeon)."]}